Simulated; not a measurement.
{"property": "binding energies and charge levels of a defect pair", "host": "silicon", "formula": "Si", "space_group": "Fd-3m", "defect": "Au on a site of Si next to Se on a site of Si", "symbol": "Au_Si–Se_Si", "method": "The defects' values and the gaps are calculated by DFT, and not measured. The main ones are the hybrid HSE06's, with r²SCAN's beside them where those were obtained. The program is the DFT code, a plane-wave PAW code, at 420 eV, with one mean-value k-point in each supercell. In every functional the cell is held at r²SCAN's lattice, and the host's sites and the distances between them are r²SCAN's. At each charge r²SCAN relaxed many starts in the small cell (sites, bonds made or broken, spins and random moves), and the best of those in the main cell. HSE06 then relaxed the best few at the charges that might be stable, with further starts where a carrier might settle on one atom. In the main cell the lowest states' energies add r²SCAN's change from that k-point to a 2×2×2 mesh. Charged cells have Kumagai and Oba's correction (Phys. Rev. B 89, 195205), by our own code, with the static permittivity. Band edges are the perfect crystal's in the same functional, a hybrid's from a coarse mesh plus r²SCAN's change to a fine one, and they aren't shifted to the measured gap. As a check of the size, r²SCAN's lowest structures were relaxed again in the large cell. There is no spin–orbit coupling, dispersion term or vibrational energy. Each run's spin is collinear and fixed. Open shells with no net spin were tried only on dangling bonds in a covalent crystal, or where some moments had turned over by themselves. Holes on separate anions were mostly tried only with parallel spins, so their net spin is undecided.", "known_error": "Against 60 measured levels of pairs, most of them in Si and none a deep one in an oxide, this method's HSE06 missed by 0.09 eV on average and by at most 0.42, so close levels or spins may be in the wrong order, and 14 of the 60 came out metastable or at or beyond a band's edge. Against 18 measured binding energies HSE06 missed by 0.21 eV on average and by at most 0.74, nearly always binding too strongly. Other functionals' values weren't checked against measurements. Levels in wide-gap oxides and nitrides are probably less sure, since they move with the share of exact exchange. The large cell moved about 95% of r²SCAN's levels and bindings by 0.09 eV or less, though it tends to move a layered host's further. Searching 61 defects again, with three times the random moves, found a lower state in HSE06 for 5 of them, by 0.2 to 0.5 eV, and at 7 of 183 stable charges.", "definitions": "The two parts are nearest neighbours of their kinds of site, and an interstitial lies beside its partner or on an atom beside it. A binding energy is the separate parts' energy less the pair's, so it's positive where they attract. At a fixed charge the parts share it in the cheapest way that their counted states allow, which may leave a hole (h⁺) or an electron (e⁻) to the crystal. At a given Fermi level each has its own stable charge, and electrons come and go at that level. A neutral defect is the lowest of its neutral state and its charged ones with their carriers given to the crystal, at the band's edge or self-trapped. Each charge has the lowest sites, shape and spin that were found for it, so a level may join states on unlike sites. Levels are thermodynamic. Stable charges, structures and unlabelled values are HSE06's. A level at or just beyond an edge is of a localised state, and may lie inside the real gap, above all where HSE06's is too narrow. Another functional's values are for the same charges, from its own valence band, and may lie outside its own gap. They're left out where no such state was obtained in it, or its lowest isn't counted. A state isn't counted if a carrier has over 30% of its weight spread on the far half of the atoms, so shallow, hydrogen-like levels are missing, and such a donor or acceptor shows as charged across the gap. Nor is one in which the host breaks down at an extreme charge, by joining its anions with more holes than the parts bring or by further atoms leaving their sites, though most that have a milder charge's shape do count, as do most pairs with v_O at +2. Such states weren't searched in full. A state's energy is its cell's less the perfect cell's, with its electrons exchanged at the valence band's top and no reservoir for its atoms. Its nearest atoms are in Å from its middle. An atom's moment is the spin in its share of the cell, which can be a neighbour's dangling bond's. A small v is a vacancy.", "notes_with_values_in_HSE06_unless_they_name_another_method": ["Some of these results are doubtful; see the notes after them."], "band_gap_eV": {"HSE06": 1.14, "r2SCAN": 0.77}, "binding_energies": {"at_fixed_charge": [{"reaction": "Au_Si(0) + Se_Si(+2) → Au_Si–Se_Si(+2)", "binding_eV": {"HSE06": 1.1, "r2SCAN": 1.1, "r2SCAN_in_the_large_cell": 1.12}}, {"reaction": "Au_Si(0) + Se_Si(+1) → Au_Si–Se_Si(+1)", "binding_eV": {"HSE06": 1.63, "r2SCAN": 1.43, "r2SCAN_in_the_large_cell": 1.42}}, {"reaction": "Au_Si(-1) + Se_Si(+1) → Au_Si–Se_Si(0)", "binding_eV": {"HSE06": 1.78, "r2SCAN": 1.61, "r2SCAN_in_the_large_cell": 1.6}}, {"reaction": "Au_Si(-1) + Se_Si(0) → Au_Si–Se_Si(-1)", "binding_eV": {"HSE06": 1.72, "r2SCAN": 1.43, "r2SCAN_in_the_large_cell": 1.41}}], "by_fermi_level_in_HSE06": [{"fermi_level": "the valence band's top", "reaction": "Au_Si(+1) + Se_Si(+2) + e⁻ → Au_Si–Se_Si(+2)", "binding_eV": {"HSE06": 0.91}}, {"fermi_level": "mid-gap", "reaction": "Au_Si(0) + Se_Si(+1) + e⁻ → Au_Si–Se_Si(0)", "binding_eV": {"HSE06": 1.67}}, {"fermi_level": "the conduction band's bottom", "reaction": "Au_Si(-1) + Se_Si(0) → Au_Si–Se_Si(-1)", "binding_eV": {"HSE06": 1.72}}], "between_neutral_defects_in_HSE06": {"binding_eV": {"HSE06": 2.0}, "with_their_carriers_in_the_crystal": []}, "further_apart_in_r2SCAN": {"charge": -1, "about": "Some pairings beyond nearest neighbours, on the nearest pair's kinds of site, each relaxed once at its spin, with no search. A negative energy means that it's bound more strongly.", "pairings": [{"sites_apart_Å": 3.85, "energy_above_the_nearest_pair_eV": {"r2SCAN": 0.84}}, {"sites_apart_Å": 4.52, "energy_above_the_nearest_pair_eV": {"r2SCAN": 1.18}}]}}, "stable_charges_in_HSE06": [2, 1, 0, -1], "charge_transition_levels": [{"transition": "(+2/+1)", "above_valence_band_eV": {"HSE06": 0.01, "r2SCAN": -0.11, "r2SCAN_in_the_large_cell": -0.08}, "below_conduction_band_in_HSE06_eV": 1.13}, {"transition": "(+1/0)", "above_valence_band_eV": {"HSE06": 0.52, "r2SCAN": 0.34, "r2SCAN_in_the_large_cell": 0.32}, "below_conduction_band_in_HSE06_eV": 0.62}, {"transition": "(0/-1)", "above_valence_band_eV": {"HSE06": 0.96, "r2SCAN": 0.76, "r2SCAN_in_the_large_cell": 0.76}, "below_conduction_band_in_HSE06_eV": 0.18}], "parts_alone": {"Au_Si": {"stable_charges_in_HSE06": [1, 0, -1], "charge_transition_levels": [{"transition": "(+1/0)", "above_valence_band_eV": {"HSE06": 0.19, "r2SCAN": 0.08, "r2SCAN_in_the_large_cell": 0.1}, "below_conduction_band_in_HSE06_eV": 0.96}, {"transition": "(0/-1)", "above_valence_band_eV": {"HSE06": 0.68, "r2SCAN": 0.52, "r2SCAN_in_the_large_cell": 0.51}, "below_conduction_band_in_HSE06_eV": 0.46}], "levels_at_or_just_beyond_an_edge_in_HSE06": [{"transition": "(+2/+1)", "above_valence_band_eV": {"HSE06": -0.08, "r2SCAN": -0.15, "r2SCAN_in_the_large_cell": -0.1}, "below_conduction_band_in_HSE06_eV": 1.23}, {"transition": "(-1/-2)", "above_valence_band_eV": {"HSE06": 1.18, "r2SCAN": 0.94, "r2SCAN_in_the_large_cell": 0.93}, "below_conduction_band_in_HSE06_eV": -0.04}]}, "Se_Si": {"stable_charges_in_HSE06": [2, 1, 0], "charge_transition_levels": [{"transition": "(+2/+1)", "above_valence_band_eV": {"HSE06": 0.54, "r2SCAN": 0.22, "r2SCAN_in_the_large_cell": 0.22}, "below_conduction_band_in_HSE06_eV": 0.61}, {"transition": "(+1/0)", "above_valence_band_eV": {"HSE06": 0.9, "r2SCAN": 0.58, "r2SCAN_in_the_large_cell": 0.57}, "below_conduction_band_in_HSE06_eV": 0.24}]}}, "states": [{"method": "HSE06, with r²SCAN's change to the finer mesh in its energy", "charge": 3, "stable_for_fermi_levels_eV": null, "net_spin_μB": 0, "structure": "One Au lies on a 4-fold site of Si, with 3 Si at 2.44 to 2.46 Å and 1 Se at 2.68 Å. One Se lies on a 4-fold site of Si, with 3 Si at 2.43 to 2.44 Å and 1 Au at 2.68 Å. Those two atoms are 2.68 Å apart.", "energy_eV": {"HSE06": -17348.689}, "of_which_Kumagai_Oba_correction_eV": 1.046}, {"method": "HSE06, with r²SCAN's change to the finer mesh in its energy", "charge": 2, "stable_for_fermi_levels_eV": [0.0, 0.01], "net_spin_μB": 1, "structure": "One Au lies on a 4-fold site of Si, with 3 Si at 2.42 to 2.43 Å and 1 Se at 2.71 Å. One Se lies on a 4-fold site of Si, with 3 Si at 2.43 Å and 1 Au at 2.71 Å. Those two atoms are 2.71 Å apart. Its largest moments, in μB, are 0.25 on Si and 0.19 on Au.", "energy_eV": {"HSE06": -17348.997}, "of_which_Kumagai_Oba_correction_eV": 0.524, "nearest_atoms": ["Au 0.80 0.79 0.76", "Se -0.80 -0.79 -0.76", "Si 2.16 2.17 -0.69", "Si 2.08 -0.65 2.22", "Si -0.65 2.09 2.21", "Si -2.14 -2.14 0.74", "Si 0.71 -2.13 -2.12", "Si -2.14 0.71 -2.12"]}, {"method": "HSE06, with r²SCAN's change to the finer mesh in its energy", "charge": 1, "stable_for_fermi_levels_eV": [0.01, 0.52], "net_spin_μB": 2, "structure": "One Se lies on a 4-fold site of Si, with 3 Si at 2.42 to 2.43 Å and 1 Au at 2.74 Å. One Au lies on a 4-fold site of Si, with 3 Si at 2.40 Å and 1 Se at 2.74 Å. Those two atoms are 2.74 Å apart. Its largest moments, in μB, are 0.39 on Au, 0.26 on Si, 0.26 on Si and 0.26 on Si.", "energy_eV": {"HSE06": -17348.985}, "of_which_Kumagai_Oba_correction_eV": 0.171, "nearest_atoms": ["Se 0.79 0.79 0.79", "Au -0.79 -0.79 -0.79", "Si -2.12 -2.12 0.70", "Si 0.70 -2.12 -2.11", "Si -2.12 0.70 -2.11", "Si 2.14 2.15 -0.70", "Si -0.70 2.14 2.14", "Si 2.14 -0.70 2.14"], "next_state_found": {"method": "HSE06, with r²SCAN's change to the finer mesh in its energy", "higher_by_eV": {"HSE06": 0.02}, "net_spin_μB": 0, "structure": "One Au lies on a 4-fold site of Si, with 3 Si at 2.36 to 2.39 Å and 1 Se at 2.78 Å. One Se lies on a 4-fold site of Si, with 3 Si at 2.42 to 2.43 Å and 1 Au at 2.78 Å. Those two atoms are 2.78 Å apart."}}, {"method": "HSE06, with r²SCAN's change to the finer mesh in its energy", "charge": 0, "stable_for_fermi_levels_eV": [0.52, 0.96], "net_spin_μB": 1, "structure": "One Au lies on a 4-fold site of Si, with 3 Si at 2.35 to 2.37 Å and 1 Se at 2.75 Å. One Se lies on a 4-fold site of Si, with 3 Si at 2.42 Å and 1 Au at 2.75 Å. Those two atoms are 2.75 Å apart. Its largest moments, in μB, are 0.20 on Au, 0.19 on Si and 0.18 on Si.", "energy_eV": {"HSE06": -17348.46}, "of_which_Kumagai_Oba_correction_eV": 0, "nearest_atoms": ["Au -0.81 0.76 0.81", "Se 0.81 -0.76 -0.81", "Si -2.07 -0.78 2.08", "Si -1.97 2.14 -0.73", "Si 0.73 2.14 1.97", "Si 2.17 0.70 -2.17", "Si 2.17 -2.13 0.65", "Si -0.65 -2.13 -2.16"]}, {"method": "HSE06, with r²SCAN's change to the finer mesh in its energy", "charge": -1, "stable_for_fermi_levels_eV": [0.96, 1.14], "net_spin_μB": 0, "structure": "One Au lies on a 4-fold site of Si, with 3 Si at 2.34 Å and 1 Se at 2.73 Å. One Se lies on a 4-fold site of Si, with 3 Si at 2.41 Å and 1 Au at 2.73 Å. Those two atoms are 2.73 Å apart.", "energy_eV": {"HSE06": -17347.498}, "of_which_Kumagai_Oba_correction_eV": 0.025, "nearest_atoms": ["Au -0.79 0.79 0.79", "Se 0.79 -0.79 -0.79", "Si -2.02 -0.77 2.02", "Si -2.03 2.02 -0.77", "Si 0.77 2.02 2.03", "Si 2.15 -2.16 0.66", "Si -0.66 -2.16 -2.15", "Si 2.15 0.66 -2.15"]}], "search": {"charges_tried": [-3, -2, -1, 0, 1, 2, 3, 4, 5], "r2SCAN_relaxations_in_the_small_cell": 384, "r2SCAN_relaxations_in_the_main_cell": 19, "HSE06_relaxations": 8}, "host_crystal": {"lattice": "relaxed in r²SCAN", "primitive_cell_Å": ["0.0000 2.7221 -2.7221", "-2.7221 -2.7221 0.0000", "0.0000 2.7221 2.7221"], "atoms_Å": ["Si -2.0415 0.6805 -2.0416", "Si -0.6805 2.0416 2.0416"], "static_permittivity_in_r2SCAN_xx_yy_zz": [11.7, 11.7, 11.7], "supercells": {"small": {"atoms": 64, "nearest_image_Å": 10.9}, "main": {"atoms": 216, "nearest_image_Å": 16.3, "matrix": [[-3, -6, -3], [-3, 0, 3], [-3, 0, -3]], "k_point": [0.23, -0.23, -0.25]}, "large": {"atoms": 512, "nearest_image_Å": 21.8}}}, "notes_on_the_results": {"notes_with_values_in_HSE06_unless_they_name_another_method": ["Au_Si–Se_Si(+1) has another spin within 0.1 eV, so its spin is undecided.", "Au_Si(+1) has another spin within 0.1 eV, so its spin is undecided.", "Au_Si(0) has another spin within 0.1 eV, so its spin is undecided.", "Au_Si(-1) has another spin within 0.1 eV, so its spin is undecided."]}, "run_times": ["search of many r²SCAN relaxations, four at a time, in the small cell, 14 runs (64 atoms): 388 to 1,202 s each on 16 vCPUs (AMD EPYC).", "r²SCAN relaxation, in the main cell, 23 runs: 70 to 456 s each on 8 vCPUs (AMD EPYC, Intel Xeon).", "HSE06 band edges, in the primitive cell (2 atoms): 7 s on 32 vCPUs (AMD EPYC).", "r²SCAN band edges, in the primitive cell, 2 runs (2 atoms): 6 to 14 s each on 32 vCPUs (AMD EPYC).", "HSE06 relaxation, in the main cell, 9 runs: 7 to 17 s each on one H100.", "r²SCAN single point, in the main cell on 2×2×2 k-points, 20 runs: 87 to 643 s each on 16 vCPUs (AMD EPYC, Intel Xeon).", "r²SCAN single point, in the main cell, 7 runs: 63 to 155 s each on 8 vCPUs (AMD EPYC).", "r²SCAN relaxation, in the large cell: 113 s on 32 vCPUs (AMD EPYC).", "r²SCAN relaxation, in the large cell, 4 runs: 11 to 20 s each on one H100."]}